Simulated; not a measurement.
{"formula": "CdBeTe2", "space_group": "Pmn2_1", "property": "refractive index and optical absorption", "method": {"name": "r²SCAN+rVV10 by independent particles, moved to HSE06's gap, without excitons, local fields, phonons or spin–orbit coupling", "program": "dft", "known_error": "In our tests on 54 crystals with direct gaps over 1.2 eV, it missed the refractive index measured below the gap by 3% on average, while Abbe numbers were about a quarter too high, and absorption near the edge was often only half the measured."}, "notes": ["If p, d or f levels of Te form a band edge, spin–orbit coupling mixes them, which can brighten a weak or forbidden transition, though not one that parity forbids, and can shrink the spread between polarisations.", "The onsets share the error of HSE06's gap. In our tests on 150 semiconductors to which it gave 1 to 4 eV, HSE06 missed the measured gap by 0.3 eV on average, and was up to about 1 eV too narrow in ionic ones.", "The remaining notes are on the crystal's structure and ground state.", "The gap in r²SCAN+rVV10 is typically 20 to 30% too narrow, by our tests.", "With spin–orbit coupling a gap in r²SCAN+rVV10 is usually too narrow, so it needn't be nearer the real one than the gap without."], "caution": "Some of these results are doubtful; see the notes after them.", "values": {"refractive_index_at_long_wavelengths": 2.67, "electronic_permittivity": 7.14, "refractive_index_at_589_nm": 2.91, "refractive_index_at_589_nm_by_polarisation": {"along a": 2.84, "along b": 2.99, "along c": 2.88}, "birefringence_at_long_wavelengths": 0.112, "birefringence_at_589_nm": 0.146, "abbe_number": null, "onset_of_direct_absorption_at_1_per_μm_eV": 2.73, "onset_above_band_gap_eV": 0.43, "onset_of_direct_absorption_at_10_per_μm_eV": 3.31, "direct_absorption_at_589_nm_per_μm": 0, "efficiency_of_an_ideal_solar_cell_0.5_μm_thick_by_direct_absorption_percent": 8.5}, "structure": {"cell": {"a": 4.235, "b": 8.678, "c": 6.062}, "sites": [["Cd", "2a", 0, 0.1442, 0], ["Be", "2a", 0, 0.6098, -0.0005], ["Te", "2a", 0, 0.4031, 0.277], ["Te", "2a", 0, 0.8522, 0.2005]], "relaxed_in": "r²SCAN+rVV10", "starting_structure": "a calculated one from the Alexandria database"}, "ground_state": {"method": "r²SCAN+rVV10", "program": "dft", "energy_above_hull_meV_per_atom": 39, "magnetic_order": "none"}, "notes_on_the_results": {"notes": ["Every transition is moved up by 0.42 eV, which makes the least direct gap 2.31 eV, as in HSE06. That is also its band gap.", "The transition across r²SCAN+rVV10's least direct gap, at Γ, is forbidden or nearly so: its Kane energy 2|p|²/m is under 0.01 eV. The first transition at that point whose mean Kane energy is 1 eV or more lies 0.17 eV higher.", "Direct absorption that is under 1 per μm, but can still matter in a thick piece, begins at the least direct gap of 2.31 eV.", "Some polarisation reaches 1 per μm at 2.52 eV, and at 2.81 eV all of them do, a spread of 0.30 eV. By axis, it is first reached at 2.52 eV along a, 2.78 eV along b and 2.81 eV along c.", "Up to 9 eV, the mean ε₂, smoothed, has a peak of 16 at 5.4 eV.", "The mean index rises by 0.2337 from 656 to 486 nm, for an Abbe number of 8.2, which doesn't count, since the crystal absorbs at or near those wavelengths.", "Sunlight (AM1.5G) offers 8.9 mA/cm² above the band gap of 2.30 eV, of which a film 500 nm thick on a mirror, with no reflection at its front, absorbs 4.6. With only the radiative loss of a perfect absorber with that gap, a film's efficiency would be 8.5%.", "Spin–orbit coupling, which is left out, narrows the least direct gap by 0.21 eV, and may move the onsets by as much. The absorption at 589 nm could then be much stronger.", "The remaining notes are on the crystal's structure and ground state.", "Another structure of this formula, one built by analogy in space group I-42d, lies 21 meV per atom below the crystal."]}, "run_times": {"this_property": ["HSE06 single point with band energies (8 atoms, 54 k-points, bands at 4 k-points): 28 s on 16 vCPUs (AMD EPYC).", "r²SCAN+rVV10 single point with independent-particle optics, 2 runs (8 atoms, 80 k-points): 23 s (1 k-point for the optics, 16 empty bands) and 3.2 min (41 empty bands) on 4 vCPUs (AMD EPYC).", "Together these used 22 vCPU-minutes."]}}